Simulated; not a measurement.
{"formula": "ScF3", "space_group": "R-3c", "property": "Seebeck coefficient against doping and temperature", "of": {"carriers": "electrons"}, "method": {"name": "Boltzmann equation at a constant relaxation time, on HSE06's bands with spin–orbit coupling, as our own script fitted them to its levels and r²SCAN's", "program": "The DFT code and BoltzTraP2 26.3.1", "known_error": "In our only tests with gaps over 1 eV in r²SCAN, on three oxides and TiCoSb, whose gaps reach 2.2 eV, it fell short of all 14 measured coefficients, typically by a third."}, "notes": ["BoltzTraP2 interpolated the bands from 179 k-points that symmetry leaves distinct, and misses further points near the edges by about 1 meV.", "Each mass is that of one parabolic band with as many electrons and the same conductivity or Seebeck coefficient.", "The values without an axis are for grains of all orientations side by side.", "While one sign of carrier conducts, the coefficient depends on how the relaxation time changes with energy, and not on its length. The second set of values has scattering in proportion to the density of states, which in doped crystals missed measurements by more, nearly always falling short, and sometimes had the wrong sign.", "Doping only moves the Fermi level in the static crystal's bands, which is crude at 10²¹ per cm³. Phonon drag and polarons are left out, and whether the crystal can be so doped or so heated isn't calculated.", "The remaining notes are on the crystal's structure and ground state.", "The gap of a halide in r²SCAN is typically 25 to 35% too narrow, by our tests."], "caution": "Some of these results are doubtful; see the notes after them.", "values": {"net_doping_per_cm3": [1e+18, 1e+19, 1e+20, 1e+21], "seebeck_coefficient_microvolt_per_K": {"300 K": [-753, -555, -357, -165], "600 K": [-818, -620, -422, -225], "900 K": [-851, -653, -454, -256]}, "seebeck_coefficient_with_scattering_by_density_of_states_microvolt_per_K": {"300 K": [-708, -510, -317, -148], "600 K": [-799, -601, -403, -211], "900 K": [-836, -638, -440, -242]}, "seebeck_coefficient_by_axis_microvolt_per_K": {"a": {"300 K": [-753, -555, -358, -165], "600 K": [-818, -620, -422, -224], "900 K": [-851, -653, -454, -256]}, "c": {"300 K": [-753, -555, -357, -165], "600 K": [-819, -620, -422, -225], "900 K": [-851, -653, -454, -256]}}, "conductivity_over_relaxation_time_1e18_per_ohm_m_s": {"300 K": [0.015, 0.15, 1.5, 15], "600 K": [0.015, 0.15, 1.5, 15], "900 K": [0.014, 0.14, 1.4, 14]}, "conductivity_over_relaxation_time_by_axis_1e18_per_ohm_m_s": {"a": {"300 K": [0.015, 0.15, 1.5, 15], "600 K": [0.015, 0.15, 1.5, 14], "900 K": [0.014, 0.14, 1.4, 14]}, "c": {"300 K": [0.016, 0.16, 1.6, 16], "600 K": [0.015, 0.15, 1.5, 15], "900 K": [0.015, 0.15, 1.5, 14]}}, "fermi_level_above_the_conduction_band_bottom_eV": {"300 K": [-0.15, -0.1, -0.04, 0.04], "600 K": [-0.37, -0.25, -0.13, 0.0], "900 K": [-0.6, -0.42, -0.24, -0.05]}, "conductivity_mass_in_electron_masses": {"300 K": [1.8, 1.8, 1.8, 1.8], "600 K": [1.9, 1.9, 1.9, 1.9], "900 K": [2.0, 2.0, 2.0, 2.0]}, "seebeck_mass_in_electron_masses": {"300 K": [7.5, 7.5, 7.5, 7.0], "600 K": [6.2, 6.2, 6.2, 5.9], "900 K": [5.3, 5.3, 5.3, 5.1]}, "highest_power_factor_over_relaxation_time_1e10_W_per_m_K2_s": {"300 K": 42, "600 K": 74, "900 K": 91}, "doping_at_that_power_factor_per_cm3": {"300 K": 1e+21, "600 K": 1e+21, "900 K": 1e+21}, "seebeck_coefficient_at_that_power_factor_microvolt_per_K": {"300 K": -165, "600 K": -225, "900 K": -256}, "gap_of_these_bands_eV": 8.88}, "structure": {"cell": {"a": 5.622, "c": 13.968}, "sites": [["Sc", "6b", 0, 0, 0], ["F", "18e", 0.4516, 0, 0.25]], "relaxed_in": "r²SCAN", "starting_structure": "a calculated one from the Materials Project"}, "ground_state": {"method": "r²SCAN", "program": "dft", "energy_above_hull_meV_per_atom": 0, "magnetic_order": "none"}, "notes_on_the_results": {"notes": ["The bands are r²SCAN's, corrected by a fit to HSE06's own levels at 53 k-points. Near the edges the fit misses a point that is left out of it by about 1 meV, on average.", "The bands have a gap of 8.88 eV, against a gap of 7.06 eV in r²SCAN with spin–orbit coupling.", "Within 0.3 eV of their bottom, the conduction bands have minima at Γ (one valley, shared by 2 bands) and at Γ (one valley, 0.02 eV higher).", "The highest power factor is sought among the dopings of 10¹⁷ to 10²¹ per cm³ that give the coefficient the carriers' own sign, and leave the Fermi level within 0.5 eV of the gap. At 300, 600 and 900 K it is still rising at one of those limits."]}, "run_times": {"this_property": ["r²SCAN+SOC single point with band energies, 2 runs (8 atoms, 4×4×4 k-mesh): 12 s (bands at 155 k-points) and 14 s (bands at 44 k-points) on 16 vCPUs.", "r²SCAN+SOC single point with band energies (8 atoms, 4×4×4 k-mesh, bands at 10 k-points): 8 s on 4 vCPUs (AMD EPYC).", "Gaussian-process model of a hybrid's correction to the bands, 3 runs: 2 s each on 4 vCPUs (Intel Xeon), summing to 6 s.", "HSE06+SOC single point with band energies, 2 runs (8 atoms, 50 k-points, light settings): 53 s (bands at 19 k-points) and 58 s (bands at 24 k-points) on 16 vCPUs (AMD EPYC).", "BoltzTraP2, band interpolation and Boltzmann transport (8 atoms, 16 bands, 179 irreducible k-points): 8 s on 4 vCPUs (Intel Xeon).", "BoltzTraP2, band interpolation and search for valleys (8 atoms, 16 bands, 179 irreducible k-points): 2 s on 4 vCPUs (Intel Xeon).", "Together these used 38 vCPU-minutes."]}}